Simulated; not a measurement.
{"series": "Interstitial Li at the dislocations of ZnSe", "what_changes": "the dislocation", "about": "These values are gathered from the members' own records, and the series may have further members that aren't given here. A pair of members is compared in the methods that have both. The methods disagree on it if two put it in opposite orders, each by more than any stated margin, and it's otherwise too close to tell if one is within that margin. Signs are counted likewise. A percentage is null where the mean size is within the margin. Agreement between methods doesn't show that they're right.", "quantities": [{"quantity": "the binding energy at the best place found, with the Fermi level at mid-gap unless a note says otherwise, in eV (positive for attraction)", "methods_and_checks": ["Plane-wave PAW DFT, on periodic arrays of dislocations 1 to 4 nm apart. r²SCAN relaxed the structures, and the other methods are single points. This kind of calculation missed its small check against measurements. In Si, r²SCAN binds neutral O 44% and neutral B 90% more strongly than measured, and neutral Au 53% more weakly, though measurements average over sites. A weaker check of sites, mostly against images of nitride alloys, passed with 9 of 10: in eight cases in GaN, AlN and diamond (four from one experiment) r²SCAN puts the solute on the observed side of the core, as its size alone would, and in GaN it picks the dislocation that gathers more Al, but not the one that gathers more Mg. Binding energies in other hosts, and the charge levels, are unchecked."], "members": [{"member": "30° Shockley partial (Se core)", "note": "Its charge is +1 at the core and +1 in the perfect crystal. Its record lists doubts.", "r²SCAN": 0.97, "HSE06": 1.0, "dielectric-dependent r²SCAN hybrid": 1.03}, {"member": "30° Shockley partial (Zn core)", "note": "Its charge is +1 at the core and +1 in the perfect crystal. Its record lists doubts."}, {"member": "perfect screw dislocation (glide set)", "note": "Its charge is +1 at the core and +1 in the perfect crystal. Its record lists doubts.", "r²SCAN": 0.46, "HSE06": 0.42, "dielectric-dependent r²SCAN hybrid": 0.48}]}]}